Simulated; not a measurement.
{"series": "recombinative desorption, as the site changes (reaction: Cl* + H* → HCl(g); crystal: Si; face: (001)-2×1; cover of the other sites: H; strain: strained by −1.5% in its plane)", "what_changes": "the site", "about": "These values are gathered from the members' own records, and the series may have further members that aren't given here. A pair of members is compared in the methods that have both. The methods disagree on it if two put it in opposite orders, each by more than any stated margin, and it's otherwise too close to tell if one is within that margin. Signs are counted likewise. A percentage is null where the mean size is within the margin. Agreement between methods doesn't show that they're right.", "quantities": [{"quantity": "the barrier from the lowest earlier minimum on the surface to the saddle, in eV", "methods_and_checks": [{"for": ["at neighbouring atoms of two dimers in one row (Si–Cl and Si–H)"], "about": "Plane-wave PAW DFT on slabs in the DFT code, with no zero-point terms. A learned potential proposed the structures, r²SCAN+rVV10 converged them, and any other method is a single point on those. This sort of step missed our check against measurements. Against 6 measured barriers to the desorption of H₂ from Si, Ge and diamond, and of HCl and HBr from Ge, with zero-point terms added and the lowest of our mechanisms for each, r²SCAN+rVV10 was off by 0.33 eV on average (15% of their mean size), and too high in 4. On the same structures the error was 0.34 eV (15%) in HSE06-D3(BJ), 0.43 eV (19%) in rev-vdW-DF2, 0.49 eV (21%) in RPBE. Of 8 differences over 0.3 eV between those cases, r²SCAN+rVV10 had the right sign in 8, and was off by 0.63 eV (39%) on average. Most of the references rest on desorption peaks with an assumed prefactor, and are uncertain by about 15%. The largest misses, on diamond, are each for one mechanism. RPBE has no dispersion term, so can put a state that dispersion binds, as it does a large adsorbed molecule, far too high. The methods' agreement is therefore also counted without it."}, {"for": ["at the two atoms of one dimer (Si–Cl and Si–H)", "with both atoms from the first of two neighbouring top atoms that aren't dimerised (SiH–Cl and SiH–H)", "with one atom from each of two neighbouring top atoms that aren't dimerised (SiH–Cl and SiH–H)"], "about": "Plane-wave PAW DFT on slabs in the DFT code, with no zero-point terms. A learned potential proposed the structures, r²SCAN+rVV10 converged them, and any other method is a single point on those. This sort of step missed our check against measurements. Against 6 measured barriers to the desorption of H₂ from Si, Ge and diamond, and of HCl and HBr from Ge, with zero-point terms added and the lowest of our mechanisms for each, r²SCAN+rVV10 was off by 0.33 eV on average (15% of their mean size), and too high in 4. On the same structures the error was 0.34 eV (15%) in HSE06-D3(BJ), 0.43 eV (19%) in rev-vdW-DF2, 0.49 eV (21%) in RPBE. Of 8 differences over 0.3 eV between those cases, r²SCAN+rVV10 had the right sign in 8, and was off by 0.63 eV (39%) on average. Most of the references rest on desorption peaks with an assumed prefactor, and are uncertain by about 15%. The largest misses, on diamond, are each for one mechanism. RPBE has no dispersion term, so can put a state that dispersion binds, as it does a large adsorbed molecule, far too high. The methods' agreement is therefore also counted without it. A value “on a cluster” is a hybrid's on the slab, corrected to the named method on a cluster that is cut from it, and so isn't independent of that hybrid's."}], "members": [{"member": "at neighbouring atoms of two dimers in one row (Si–Cl and Si–H)", "note": "No path was found."}, {"member": "at the two atoms of one dimer (Si–Cl and Si–H)", "note": "Its own record lists a doubt. Its saddle is very loose, or another motion's.", "r²SCAN+rVV10": 2.81, "CCSD(T) on a cluster": 2.82, "HSE06-D3(BJ)": 2.72, "rev-vdW-DF2": 2.56, "RPBE": 2.52, "ωB97M-V": 2.84}, {"member": "with both atoms from the first of two neighbouring top atoms that aren't dimerised (SiH–Cl and SiH–H)", "r²SCAN+rVV10": 2.64, "CCSD(T) on a cluster": 2.93, "HSE06-D3(BJ)": 2.65, "rev-vdW-DF2": 2.38, "RPBE": 2.27, "ωB97M-V": 2.93}, {"member": "with one atom from each of two neighbouring top atoms that aren't dimerised (SiH–Cl and SiH–H)", "r²SCAN+rVV10": 2.08, "CCSD(T) on a cluster": 2.33, "HSE06-D3(BJ)": 2.15, "rev-vdW-DF2": 1.93, "RPBE": 1.95, "ωB97M-V": 2.33}], "agreement": {"margin": 0.03, "all methods but CCSD(T) on a cluster and RPBE": {"on_each_member's_sign": {"agree": 3, "disagree": 0}, "on_each_pair's_order": {"agree": 2, "disagree": 1}}, "all methods": {"on_each_member's_sign": {"agree": 3, "disagree": 0}, "on_each_pair's_order": {"agree": 2, "disagree": 1}}, "HSE06-D3(BJ) against r²SCAN+rVV10": {"on_each_member's_sign": {"agree": 3, "disagree": 0}, "on_each_pair's_order": {"agree": 3, "disagree": 0}, "mean_difference": -0.00333, "mean_absolute_difference_as_percent_of_the_mean_size": 2.3, "mean_absolute_difference_in_changes_between_members_as_percent_of_their_mean_size": 21.9}, "rev-vdW-DF2 against r²SCAN+rVV10": {"on_each_member's_sign": {"agree": 3, "disagree": 0}, "on_each_pair's_order": {"agree": 3, "disagree": 0}, "mean_difference": -0.22, "mean_absolute_difference_as_percent_of_the_mean_size": 8.8, "mean_absolute_difference_in_changes_between_members_as_percent_of_their_mean_size": 15.1}, "ωB97M-V against r²SCAN+rVV10": {"on_each_member's_sign": {"agree": 3, "disagree": 0}, "on_each_pair's_order": {"agree": 2, "disagree": 1}, "mean_difference": 0.19, "mean_absolute_difference_as_percent_of_the_mean_size": 7.6, "mean_absolute_difference_in_changes_between_members_as_percent_of_their_mean_size": 35.6}, "CCSD(T) on a cluster against r²SCAN+rVV10": {"on_each_member's_sign": {"agree": 3, "disagree": 0}, "on_each_pair's_order": {"agree": 2, "disagree": 1}, "mean_difference": 0.183, "mean_absolute_difference_as_percent_of_the_mean_size": 7.3, "mean_absolute_difference_in_changes_between_members_as_percent_of_their_mean_size": 38.4}, "RPBE against r²SCAN+rVV10": {"on_each_member's_sign": {"agree": 3, "disagree": 0}, "on_each_pair's_order": {"agree": 3, "disagree": 0}, "mean_difference": -0.263, "mean_absolute_difference_as_percent_of_the_mean_size": 10.5, "mean_absolute_difference_in_changes_between_members_as_percent_of_their_mean_size": 32.9}}}, {"quantity": "the largest rise on the whole way from the reactants to the products, any desorption included, in eV", "methods_and_checks": [{"for": ["at neighbouring atoms of two dimers in one row (Si–Cl and Si–H)"], "about": "Plane-wave PAW DFT on slabs in the DFT code, with no zero-point terms. A learned potential proposed the structures, r²SCAN+rVV10 converged them, and any other method is a single point on those. This sort of step missed our check against measurements. Against 6 measured barriers to the desorption of H₂ from Si, Ge and diamond, and of HCl and HBr from Ge, with zero-point terms added and the lowest of our mechanisms for each, r²SCAN+rVV10 was off by 0.33 eV on average (15% of their mean size), and too high in 4. On the same structures the error was 0.34 eV (15%) in HSE06-D3(BJ), 0.43 eV (19%) in rev-vdW-DF2, 0.49 eV (21%) in RPBE. Of 8 differences over 0.3 eV between those cases, r²SCAN+rVV10 had the right sign in 8, and was off by 0.63 eV (39%) on average. Most of the references rest on desorption peaks with an assumed prefactor, and are uncertain by about 15%. The largest misses, on diamond, are each for one mechanism. RPBE has no dispersion term, so can put a state that dispersion binds, as it does a large adsorbed molecule, far too high. The methods' agreement is therefore also counted without it."}, {"for": ["at the two atoms of one dimer (Si–Cl and Si–H)", "with both atoms from the first of two neighbouring top atoms that aren't dimerised (SiH–Cl and SiH–H)", "with one atom from each of two neighbouring top atoms that aren't dimerised (SiH–Cl and SiH–H)"], "about": "Plane-wave PAW DFT on slabs in the DFT code, with no zero-point terms. A learned potential proposed the structures, r²SCAN+rVV10 converged them, and any other method is a single point on those. This sort of step missed our check against measurements. Against 6 measured barriers to the desorption of H₂ from Si, Ge and diamond, and of HCl and HBr from Ge, with zero-point terms added and the lowest of our mechanisms for each, r²SCAN+rVV10 was off by 0.33 eV on average (15% of their mean size), and too high in 4. On the same structures the error was 0.34 eV (15%) in HSE06-D3(BJ), 0.43 eV (19%) in rev-vdW-DF2, 0.49 eV (21%) in RPBE. Of 8 differences over 0.3 eV between those cases, r²SCAN+rVV10 had the right sign in 8, and was off by 0.63 eV (39%) on average. Most of the references rest on desorption peaks with an assumed prefactor, and are uncertain by about 15%. The largest misses, on diamond, are each for one mechanism. RPBE has no dispersion term, so can put a state that dispersion binds, as it does a large adsorbed molecule, far too high. The methods' agreement is therefore also counted without it. A value “on a cluster” is a hybrid's on the slab, corrected to the named method on a cluster that is cut from it, and so isn't independent of that hybrid's."}], "members": [{"member": "at neighbouring atoms of two dimers in one row (Si–Cl and Si–H)", "note": "No path was found."}, {"member": "at the two atoms of one dimer (Si–Cl and Si–H)", "note": "Its own record lists a doubt.", "r²SCAN+rVV10": 3.07, "CCSD(T) on a cluster": 3.06, "HSE06-D3(BJ)": 3.03, "rev-vdW-DF2": 2.81, "RPBE": 2.52, "ωB97M-V": 3.17}, {"member": "with both atoms from the first of two neighbouring top atoms that aren't dimerised (SiH–Cl and SiH–H)", "r²SCAN+rVV10": 2.64, "CCSD(T) on a cluster": 2.93, "HSE06-D3(BJ)": 2.65, "rev-vdW-DF2": 2.38, "RPBE": 2.27, "ωB97M-V": 2.93}, {"member": "with one atom from each of two neighbouring top atoms that aren't dimerised (SiH–Cl and SiH–H)", "r²SCAN+rVV10": 2.08, "CCSD(T) on a cluster": 2.33, "HSE06-D3(BJ)": 2.15, "rev-vdW-DF2": 1.93, "RPBE": 1.95, "ωB97M-V": 2.33}], "agreement": {"margin": 0.03, "all methods but CCSD(T) on a cluster and RPBE": {"on_each_member's_sign": {"agree": 3, "disagree": 0}, "on_each_pair's_order": {"agree": 3, "disagree": 0}}, "all methods": {"on_each_member's_sign": {"agree": 3, "disagree": 0}, "on_each_pair's_order": {"agree": 3, "disagree": 0}}, "HSE06-D3(BJ) against r²SCAN+rVV10": {"on_each_member's_sign": {"agree": 3, "disagree": 0}, "on_each_pair's_order": {"agree": 3, "disagree": 0}, "mean_difference": 0.0133, "mean_absolute_difference_as_percent_of_the_mean_size": 1.5, "mean_absolute_difference_in_changes_between_members_as_percent_of_their_mean_size": 11.1}, "rev-vdW-DF2 against r²SCAN+rVV10": {"on_each_member's_sign": {"agree": 3, "disagree": 0}, "on_each_pair's_order": {"agree": 3, "disagree": 0}, "mean_difference": -0.223, "mean_absolute_difference_as_percent_of_the_mean_size": 8.6, "mean_absolute_difference_in_changes_between_members_as_percent_of_their_mean_size": 11.1}, "ωB97M-V against r²SCAN+rVV10": {"on_each_member's_sign": {"agree": 3, "disagree": 0}, "on_each_pair's_order": {"agree": 3, "disagree": 0}, "mean_difference": 0.213, "mean_absolute_difference_as_percent_of_the_mean_size": 8.2, "mean_absolute_difference_in_changes_between_members_as_percent_of_their_mean_size": 19.2}, "CCSD(T) on a cluster against r²SCAN+rVV10": {"on_each_member's_sign": {"agree": 3, "disagree": 0}, "on_each_pair's_order": {"agree": 3, "disagree": 0}, "mean_difference": 0.177, "mean_absolute_difference_as_percent_of_the_mean_size": 7.1, "mean_absolute_difference_in_changes_between_members_as_percent_of_their_mean_size": 30.3}, "RPBE against r²SCAN+rVV10": {"on_each_member's_sign": {"agree": 3, "disagree": 0}, "on_each_pair's_order": {"agree": 3, "disagree": 0}, "mean_difference": -0.35, "mean_absolute_difference_as_percent_of_the_mean_size": 13.5, "mean_absolute_difference_in_changes_between_members_as_percent_of_their_mean_size": 42.4}}}, {"quantity": "the reaction energy, in eV", "methods_and_checks": [{"for": ["at neighbouring atoms of two dimers in one row (Si–Cl and Si–H)"], "about": "Plane-wave PAW DFT on slabs in the DFT code, with no zero-point terms. A learned potential proposed the structures, r²SCAN+rVV10 converged them, and any other method is a single point on those. This sort of step missed our check against measurements. Against 6 measured barriers to the desorption of H₂ from Si, Ge and diamond, and of HCl and HBr from Ge, with zero-point terms added and the lowest of our mechanisms for each, r²SCAN+rVV10 was off by 0.33 eV on average (15% of their mean size), and too high in 4. On the same structures the error was 0.34 eV (15%) in HSE06-D3(BJ), 0.43 eV (19%) in rev-vdW-DF2, 0.49 eV (21%) in RPBE. Of 8 differences over 0.3 eV between those cases, r²SCAN+rVV10 had the right sign in 8, and was off by 0.63 eV (39%) on average. Most of the references rest on desorption peaks with an assumed prefactor, and are uncertain by about 15%. The largest misses, on diamond, are each for one mechanism. RPBE has no dispersion term, so can put a state that dispersion binds, as it does a large adsorbed molecule, far too high. The methods' agreement is therefore also counted without it."}, {"for": ["at the two atoms of one dimer (Si–Cl and Si–H)", "with both atoms from the first of two neighbouring top atoms that aren't dimerised (SiH–Cl and SiH–H)", "with one atom from each of two neighbouring top atoms that aren't dimerised (SiH–Cl and SiH–H)"], "about": "Plane-wave PAW DFT on slabs in the DFT code, with no zero-point terms. A learned potential proposed the structures, r²SCAN+rVV10 converged them, and any other method is a single point on those. This sort of step missed our check against measurements. Against 6 measured barriers to the desorption of H₂ from Si, Ge and diamond, and of HCl and HBr from Ge, with zero-point terms added and the lowest of our mechanisms for each, r²SCAN+rVV10 was off by 0.33 eV on average (15% of their mean size), and too high in 4. On the same structures the error was 0.34 eV (15%) in HSE06-D3(BJ), 0.43 eV (19%) in rev-vdW-DF2, 0.49 eV (21%) in RPBE. Of 8 differences over 0.3 eV between those cases, r²SCAN+rVV10 had the right sign in 8, and was off by 0.63 eV (39%) on average. Most of the references rest on desorption peaks with an assumed prefactor, and are uncertain by about 15%. The largest misses, on diamond, are each for one mechanism. RPBE has no dispersion term, so can put a state that dispersion binds, as it does a large adsorbed molecule, far too high. The methods' agreement is therefore also counted without it. A value “on a cluster” is a hybrid's on the slab, corrected to the named method on a cluster that is cut from it, and so isn't independent of that hybrid's."}], "members": [{"member": "at neighbouring atoms of two dimers in one row (Si–Cl and Si–H)", "r²SCAN+rVV10": 3.18, "HSE06-D3(BJ)": 3.18, "rev-vdW-DF2": 3.12, "RPBE": 2.76, "ωB97M-V": 3.54}, {"member": "at the two atoms of one dimer (Si–Cl and Si–H)", "note": "Its own record lists a doubt.", "r²SCAN+rVV10": 3.07, "CCSD(T) on a cluster": 3.06, "HSE06-D3(BJ)": 3.03, "rev-vdW-DF2": 2.81, "RPBE": 2.48, "ωB97M-V": 3.17}, {"member": "with both atoms from the first of two neighbouring top atoms that aren't dimerised (SiH–Cl and SiH–H)", "r²SCAN+rVV10": 2.42, "CCSD(T) on a cluster": 2.51, "HSE06-D3(BJ)": 2.4, "rev-vdW-DF2": 2.18, "RPBE": 1.78, "ωB97M-V": 2.52}, {"member": "with one atom from each of two neighbouring top atoms that aren't dimerised (SiH–Cl and SiH–H)", "r²SCAN+rVV10": 0.89, "CCSD(T) on a cluster": 0.89, "HSE06-D3(BJ)": 0.89, "rev-vdW-DF2": 0.85, "RPBE": 0.36, "ωB97M-V": 0.97}], "agreement": {"margin": 0.03, "all methods but RPBE and CCSD(T) on a cluster": {"on_each_member's_sign": {"agree": 4, "disagree": 0}, "on_each_pair's_order": {"agree": 6, "disagree": 0}}, "all methods": {"on_each_member's_sign": {"agree": 4, "disagree": 0}, "on_each_pair's_order": {"agree": 6, "disagree": 0}}, "HSE06-D3(BJ) against r²SCAN+rVV10": {"on_each_member's_sign": {"agree": 4, "disagree": 0}, "on_each_pair's_order": {"agree": 6, "disagree": 0}, "mean_difference": -0.015, "mean_absolute_difference_as_percent_of_the_mean_size": 0.6, "mean_absolute_difference_in_changes_between_members_as_percent_of_their_mean_size": 1.9}, "rev-vdW-DF2 against r²SCAN+rVV10": {"on_each_member's_sign": {"agree": 4, "disagree": 0}, "on_each_pair's_order": {"agree": 6, "disagree": 0}, "mean_difference": -0.15, "mean_absolute_difference_as_percent_of_the_mean_size": 6.3, "mean_absolute_difference_in_changes_between_members_as_percent_of_their_mean_size": 11.2}, "ωB97M-V against r²SCAN+rVV10": {"on_each_member's_sign": {"agree": 4, "disagree": 0}, "on_each_pair's_order": {"agree": 6, "disagree": 0}, "mean_difference": 0.16, "mean_absolute_difference_as_percent_of_the_mean_size": 6.7, "mean_absolute_difference_in_changes_between_members_as_percent_of_their_mean_size": 11.2}, "RPBE against r²SCAN+rVV10": {"on_each_member's_sign": {"agree": 4, "disagree": 0}, "on_each_pair's_order": {"agree": 6, "disagree": 0}, "mean_difference": -0.545, "mean_absolute_difference_as_percent_of_the_mean_size": 22.8, "mean_absolute_difference_in_changes_between_members_as_percent_of_their_mean_size": 9.6}, "CCSD(T) on a cluster against r²SCAN+rVV10": {"on_each_member's_sign": {"agree": 3, "disagree": 0}, "on_each_pair's_order": {"agree": 3, "disagree": 0}, "mean_difference": 0.0267, "mean_absolute_difference_as_percent_of_the_mean_size": 1.6, "mean_absolute_difference_in_changes_between_members_as_percent_of_their_mean_size": 4.6}}}]}